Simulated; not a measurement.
{"material": "amorphous SiO₂/largely crystalline HfO₂ with an oxide layer of 75% Ta and 25% Nb", "family": "dipole layers between amorphous silica and largely crystalline hafnia", "design": {"dopant": "Ta", "codopant": "Nb", "share": 25}, "added_cations_1e14_per_cm2": {"Nb": 1.81, "Ta": 5.44}, "method": "Learned potentials made this structure. NEP89 quenched the two films, and PET-MAD relaxed them, and then, with every mass set to 25 u, melted the middle of the stack at 5000 K, held it at 3200 K for 4.5 ps, cooled it to 1400 K in 9 ps and then to 100 K, and relaxed it. r²SCAN at 500 eV (PAW, Γ point, dipole correction) then relaxed it for up to 12 steps, towards 0.12 eV/Å. Atoms tagged 0 stayed where the potentials put them, and those tagged 2 moved as one body. The undoped stacks' and crystalline oxides' values were calculated beforehand in the DFT code, with the same PAW files. A threshold shift is the vacuum step of a blank, which is the same stack with a layer of HfO₂, less this stack's.", "check_against_measurements": "This method missed its check: for six elements, differences between mean shifts were 0.32 V off, where 0.25 was allowed and predicting no change gives 0.44. That supports a large change's direction, and not its size. The other quantities are unchecked. No measured shift was compared for Nb.", "limits": "There is no silicon channel, gate metal or fixed charge, and the layer was put at the interface by hand. The potentials have no explicit long-range electrostatics. PET-MAD's energies favour large dipoles more than r²SCAN's do, so it probably exaggerates differences between layers. The slab's free faces can set its gap. The melt's height is fixed by an assumed volume for each oxide, which the added thickness mostly repeats.", "note": "This is one small glass. Its step scatters from glass to glass by 0.6 to 1.2 V, depending on the layer, so only the mean of many is a prediction. A state's shares are as the DFT code divides it among the atoms, and another division would give other shares.", "zero_of_the_shifts": "The blank only adds HfO₂ to HfO₂, which should shift nothing, yet its vacuum step lies 0.26 ± 0.05 V from that of the stack with no layer, for an unknown cause. So the zero of these shifts is unsure by about that much, and those from the blank were mostly more negative than the measured ones. This layer's mean shift is negative from the blank and positive from the stack with no layer, so the calculation doesn't show which way it moves a threshold.", "threshold_shift_of_all_cells_V": {"mean": -0.196, "standard_error": 0.076, "cells": 127, "mean_from_the_stack_with_no_layer": 0.067}, "r2SCAN": {"vacuum_step_hafnia_less_silica_eV": -2.597, "slab_gap_eV": 3.19, "highest_filled_state_shares": {"Si": 0.04, "O": 0.96, "Hf": 0.0, "Ta": 0.01, "Nb": 0.0}, "lowest_empty_state_shares": {"Si": 0.0, "O": 0.33, "Hf": 0.1, "Ta": 0.09, "Nb": 0.48}, "threshold_shift_V": 0.997, "largest_force_left_eV_per_angstrom": 0.109, "dopants": {"Nb": {"effective_coordination_number": 3.93, "oxygen_bond_angstrom": 1.887, "share_of_its_oxygens_on_Si": 0.0, "share_of_its_oxygens_on_Hf": 0.7}, "Ta": {"effective_coordination_number": 5.06, "oxygen_bond_angstrom": 1.937, "share_of_its_oxygens_on_Si": 0.36, "share_of_its_oxygens_on_Hf": 0.57}}, "Si_O_Si_bridges": 43, "oxygens_on_one_Si": 10, "O_O_bonds": 0}, "structure_from_the_learned_potentials": {"cell_angstrom": [10.5, 10.5, 30.0], "elements": "Si Si Si Si O Si O O O O O O O O Si O Si O O O O Si Si O Si O Si Si O Si O Si O O Si O O Si Si O Si O O O Si O Si O O O O O O O O Si O O O Si O O O O O O Si O O O Si O O O O Hf Hf Hf O O Hf O Hf O Hf O O Hf O O Hf Hf O O Hf Hf O O Hf Hf O O O O Hf O O Hf O Hf O O Hf O O O O O O O Hf O O O O Hf Hf O O O O O Hf Hf O O O O O O O O Hf Hf Ta O O O Ta O O O O O O O O O O Nb Ta O Ta O Nb Ta O O O O O Ta", "tags": "1011010101001010100110011001000000101001000111001101111100101101010111101222222221111221111221211111112211122121212122121112112122111222121222221111111111111111111111111111", "positions_angstrom": [[3.284, 10.154, 11.814], [0.029, 0.477, 6.338], [5.471, 1.286, 11.005], [1.369, 1.092, 10.003], [0.359, 4.674, 5.699], [7.872, 3.06, 11.436], [9.82, 3.483, 7.721], [6.86, 1.809, 11.631], [0.684, 6.24, 7.909], [0.423, 7.958, 17.129], [0.181, 1.954, 5.687], [3.672, 9.9, 7.99], [10.434, 7.384, 10.026], [10.15, 7.222, 5.71], [4.522, 4.0, 9.614], [7.643, 7.976, 5.788], [10.374, 5.985, 9.271], [6.54, 6.491, 7.586], [8.519, 3.264, 5.418], [5.524, 0.211, 9.748], [0.423, 4.802, 10.227], [5.299, 6.483, 8.598], [2.772, 0.63, 7.389], [3.385, 4.303, 14.993], [9.513, 8.202, 11.06], [7.267, 3.893, 7.64], [9.726, 9.904, 8.859], [3.044, 5.329, 11.854], [4.418, 3.445, 8.089], [9.18, 8.419, 6.214], [9.658, 9.838, 5.539], [4.358, 3.107, 6.519], [4.987, 6.878, 5.507], [2.139, 1.494, 8.617], [8.319, 5.827, 12.392], [1.559, 10.446, 6.547], [1.281, 7.273, 14.193], [0.732, 6.16, 6.278], [6.57, 6.749, 5.998], [5.276, 8.022, 9.14], [3.713, 6.039, 6.17], [9.44, 8.628, 7.834], [3.912, 6.239, 7.774], [4.799, 2.687, 10.509], [4.544, 9.452, 9.309], [9.104, 8.922, 15.182], [8.556, 4.02, 8.595], [9.779, 0.637, 7.783], [4.646, 0.482, 12.175], [4.374, 5.346, 12.833], [2.232, 6.563, 5.777], [0.516, 2.306, 10.579], [5.591, 5.248, 9.6], [3.01, 7.043, 16.464], [8.265, 3.081, 9.856], [4.773, 4.869, 14.338], [7.074, 5.351, 5.347], [8.817, 5.601, 8.918], [6.177, 4.093, 14.559], [9.993, 3.36, 6.11], [7.417, 4.606, 11.769], [3.559, 9.172, 10.559], [3.708, 4.437, 5.822], [0.651, 10.178, 9.615], [3.584, 1.677, 6.43], [8.307, 7.255, 11.594], [7.146, 3.866, 6.016], [3.306, 4.808, 10.34], [5.278, 6.094, 15.363], [8.868, 9.466, 10.206], [1.561, 7.956, 12.719], [5.812, 2.971, 5.785], [0.69, 0.559, 21.121], [0.668, 6.731, 24.6], [7.671, 6.73, 24.593], [4.171, 0.112, 23.122], [5.92, 2.776, 24.223], [7.67, 0.114, 23.124], [5.92, 4.247, 22.83], [9.423, 6.775, 22.637], [9.42, 2.776, 24.229], [9.541, 0.142, 19.187], [4.029, 9.579, 19.447], [4.165, 2.973, 20.893], [0.616, 9.293, 18.782], [5.922, 6.774, 22.637], [9.421, 4.247, 22.839], [4.984, 7.304, 16.984], [2.311, 0.809, 11.283], [4.176, 5.53, 20.964], [7.739, 9.62, 19.367], [7.671, 5.362, 23.12], [7.666, 3.924, 24.65], [0.632, 5.695, 21.03], [0.671, 5.364, 23.125], [7.86, 4.182, 19.018], [4.202, 0.416, 20.959], [7.544, 8.088, 20.673], [0.621, 4.098, 18.611], [2.39, 1.736, 20.618], [2.385, 5.269, 19.09], [7.04, 7.019, 16.742], [2.417, 1.527, 22.64], [2.419, 9.5, 22.839], [9.539, 1.686, 20.492], [2.206, 0.282, 19.227], [0.835, 2.976, 20.301], [0.668, 0.114, 23.126], [5.922, 1.524, 22.64], [5.816, 6.977, 20.438], [2.417, 6.778, 22.642], [9.6, 5.45, 18.912], [4.17, 5.362, 23.121], [5.843, 3.386, 19.063], [4.172, 6.729, 24.596], [1.1, 10.388, 17.046], [9.419, 9.498, 22.834], [4.171, 3.921, 24.648], [4.022, 0.15, 17.546], [5.921, 9.496, 22.833], [6.004, 1.833, 20.542], [7.678, 0.398, 20.998], [7.552, 5.582, 20.63], [0.67, 1.481, 24.6], [9.198, 8.185, 18.775], [9.422, 6.846, 20.445], [2.42, 2.776, 24.226], [6.087, 0.473, 18.987], [7.669, 9.172, 24.65], [0.667, 9.174, 24.651], [5.623, 8.399, 18.776], [2.546, 8.275, 18.91], [2.304, 6.887, 20.499], [2.419, 8.026, 24.227], [4.171, 9.171, 24.65], [0.67, 3.924, 24.653], [4.13, 8.079, 20.861], [7.67, 1.481, 24.599], [7.639, 9.641, 17.304], [4.17, 1.479, 24.595], [2.42, 4.248, 22.837], [9.42, 1.527, 22.643], [5.921, 8.024, 24.223], [9.419, 8.025, 24.223], [7.297, 5.443, 15.564], [0.135, 8.538, 12.208], [9.397, 2.915, 18.771], [0.6, 8.118, 20.489], [4.125, 4.252, 19.417], [2.061, 4.208, 12.469], [9.268, 6.242, 15.927], [3.038, 2.734, 18.661], [0.56, 3.158, 14.046], [2.737, 1.72, 15.518], [2.594, 9.209, 12.936], [6.174, 1.324, 15.795], [1.031, 2.669, 17.11], [5.228, 8.977, 15.988], [7.749, 2.853, 20.643], [8.846, 7.993, 16.591], [1.755, 3.365, 15.348], [1.111, 4.961, 16.472], [0.29, 3.752, 11.861], [5.13, 5.86, 18.676], [5.937, 0.01, 16.846], [2.371, 1.15, 17.29], [7.744, 6.134, 13.856], [7.588, 4.301, 17.024], [9.858, 5.331, 12.504], [9.175, 2.776, 12.322], [2.318, 6.79, 11.867], [1.285, 6.781, 15.972]]}, "structure_after_r2SCAN": {"cell_angstrom": [10.5, 10.5, 30.0], "elements": "Si Si Si Si O Si O O O O O O O O Si O Si O O O O Si Si O Si O Si Si O Si O Si O O Si O O Si Si O Si O O O Si O Si O O O O O O O O Si O O O Si O O O O O O Si O O O Si O O O O Hf Hf Hf O O Hf O Hf O Hf O O Hf O O Hf Hf O O Hf Hf O O Hf Hf O O O O Hf O O Hf O Hf O O Hf O O O O O O O Hf O O O O Hf Hf O O O O O Hf Hf O O O O O O O O Hf Hf Ta O O O Ta O O O O O O O O O O Nb Ta O Ta O Nb Ta O O O O O Ta", "tags": "1011010101001010100110011001000000101001000111001101111100101101010111101222222221111221111221211111112211122121212122121112112122111222121222221111111111111111111111111111", "positions_angstrom": [[3.208, 10.156, 11.801], [0.029, 0.477, 6.338], [5.379, 1.292, 11.01], [1.334, 1.108, 9.986], [0.359, 4.674, 5.699], [7.784, 3.057, 11.421], [9.82, 3.483, 7.721], [6.781, 1.806, 11.609], [0.684, 6.24, 7.909], [0.076, 8.035, 17.161], [0.181, 1.954, 5.687], [3.672, 9.9, 7.99], [10.368, 7.405, 10.03], [10.15, 7.222, 5.71], [4.466, 4.012, 9.608], [7.643, 7.976, 5.788], [10.357, 6.011, 9.26], [6.54, 6.491, 7.586], [8.519, 3.264, 5.418], [5.462, 0.214, 9.769], [0.397, 4.835, 10.232], [5.299, 6.483, 8.598], [2.772, 0.63, 7.389], [3.122, 4.386, 14.999], [9.398, 8.206, 11.033], [7.267, 3.893, 7.64], [9.726, 9.904, 8.859], [2.885, 5.341, 11.808], [4.418, 3.445, 8.089], [9.18, 8.419, 6.214], [9.658, 9.838, 5.539], [4.358, 3.107, 6.519], [4.987, 6.878, 5.507], [2.139, 1.494, 8.617], [8.167, 5.833, 12.364], [1.559, 10.446, 6.547], [1.107, 7.346, 14.198], [0.732, 6.16, 6.278], [6.57, 6.749, 5.998], [5.261, 8.019, 9.159], [3.713, 6.039, 6.17], [9.44, 8.628, 7.834], [3.912, 6.239, 7.774], [4.703, 2.7, 10.527], [4.51, 9.441, 9.318], [8.854, 9.044, 15.208], [8.556, 4.02, 8.595], [9.779, 0.637, 7.783], [4.567, 0.479, 12.187], [4.188, 5.395, 12.815], [2.232, 6.563, 5.777], [0.445, 2.308, 10.546], [5.551, 5.248, 9.613], [2.659, 7.104, 16.541], [8.252, 3.1, 9.866], [4.509, 4.941, 14.332], [7.074, 5.351, 5.347], [8.817, 5.601, 8.918], [5.908, 4.176, 14.584], [9.993, 3.36, 6.11], [7.287, 4.586, 11.762], [3.498, 9.172, 10.553], [3.708, 4.437, 5.822], [0.636, 10.176, 9.63], [3.584, 1.677, 6.43], [8.182, 7.256, 11.55], [7.146, 3.866, 6.016], [3.232, 4.83, 10.312], [4.97, 6.201, 15.325], [8.812, 9.491, 10.177], [1.418, 7.986, 12.702], [5.812, 2.971, 5.785], [0.263, 0.724, 21.131], [0.229, 6.898, 24.604], [7.232, 6.898, 24.597], [3.732, 0.279, 23.126], [5.481, 2.944, 24.227], [7.231, 0.281, 23.128], [5.481, 4.414, 22.834], [8.984, 6.943, 22.641], [8.98, 2.944, 24.233], [9.123, 0.281, 19.194], [3.582, 9.691, 19.453], [3.721, 3.14, 20.934], [0.197, 9.413, 18.778], [5.483, 6.942, 22.641], [8.982, 4.415, 22.843], [4.644, 7.401, 16.959], [2.258, 0.834, 11.281], [3.744, 5.686, 20.972], [7.322, 9.768, 19.342], [7.232, 5.529, 23.124], [7.227, 4.092, 24.654], [0.2, 5.844, 21.046], [0.232, 5.531, 23.129], [7.434, 4.327, 19.037], [3.788, 0.57, 20.934], [7.126, 8.238, 20.653], [0.182, 4.222, 18.569], [1.97, 1.881, 20.619], [1.948, 5.372, 19.117], [6.688, 7.168, 16.677], [1.978, 1.695, 22.644], [1.98, 9.667, 22.843], [9.119, 1.835, 20.481], [1.77, 0.399, 19.247], [0.416, 3.113, 20.261], [0.229, 0.282, 23.13], [5.483, 1.692, 22.644], [5.394, 7.13, 20.438], [1.978, 6.946, 22.646], [9.177, 5.59, 18.93], [3.731, 5.53, 23.125], [5.423, 3.524, 19.099], [3.733, 6.896, 24.599], [0.68, 10.491, 17.053], [8.98, 9.666, 22.838], [3.732, 4.089, 24.652], [3.617, 0.244, 17.577], [5.482, 9.664, 22.837], [5.59, 1.966, 20.532], [7.235, 0.536, 20.999], [7.122, 5.73, 20.656], [0.231, 1.649, 24.604], [8.792, 8.324, 18.756], [8.991, 6.993, 20.444], [1.981, 2.943, 24.23], [5.737, 0.663, 18.941], [7.23, 9.34, 24.654], [0.228, 9.341, 24.655], [5.209, 8.549, 18.777], [2.103, 8.395, 18.944], [1.866, 7.011, 20.507], [1.98, 8.194, 24.231], [3.732, 9.338, 24.653], [0.232, 4.092, 24.657], [3.711, 8.224, 20.874], [7.232, 1.649, 24.603], [7.243, 9.749, 17.272], [3.73, 1.647, 24.598], [1.981, 4.416, 22.84], [8.981, 1.695, 22.647], [5.482, 8.192, 24.227], [8.98, 8.193, 24.227], [6.996, 5.563, 15.54], [-0.017, 8.557, 12.214], [8.967, 3.056, 18.756], [0.16, 8.254, 20.5], [3.704, 4.384, 19.446], [1.942, 4.191, 12.435], [8.925, 6.348, 15.95], [2.671, 2.832, 18.677], [0.364, 3.233, 14.023], [2.415, 1.8, 15.57], [2.472, 9.218, 12.908], [5.732, 1.424, 15.759], [0.656, 2.771, 17.116], [4.816, 9.081, 15.983], [7.338, 2.994, 20.653], [8.495, 8.126, 16.593], [1.487, 3.464, 15.358], [0.784, 5.061, 16.456], [0.174, 3.756, 11.814], [4.737, 6.002, 18.696], [5.523, 0.124, 16.828], [1.96, 1.247, 17.32], [7.53, 6.158, 13.811], [7.181, 4.465, 17.057], [9.705, 5.333, 12.477], [9.081, 2.768, 12.31], [2.136, 6.791, 11.865], [0.949, 6.888, 15.975]]}, "run_times": ["melt and quench of 2 cells with the learned potential PET-MAD, 64 runs (172 atoms): 3,466 to 6,627 s each on 4 vCPUs (AMD EPYC, Intel Xeon).", "r²SCAN relaxation, 128 runs (172 atoms): 137 to 808 s each on 16 vCPUs (AMD EPYC, Intel Xeon).", "HSE06 single point, 4 runs (172 atoms): 474 to 618 s each on 16 vCPUs (AMD EPYC)."]}